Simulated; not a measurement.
{"fragment": "Al(CH3)3", "formula": "AlC3H9", "covered_by": "dmap*, 4 in the cell, or 2.4 a nm²", "abbreviations": {"dmap": "1-dimethylamino-2-propoxide, C5H12NO"}, "face": "NiAl(110)", "about": "Part of a network of reactions for the thermal atomic layer deposition of NiAl on itself. The slab was cut from the crystal at rev-vdW-DF2's lattice (a = 2.881 Å), and is 6.2 Å thick, with its lowest 50% of atoms held and Al and Ni outermost. In rev-vdW-DF2 it had the lowest surface energy of 8 endings of 5 low-index faces that aren't polar, each in its smallest cell, at chemical potentials midway between those of the film's equilibria with its two neighbouring solids. In rev-vdW-DF2's tests of this slab with Cl, CO and an adatom, a finer k-mesh than the energies' moved an energy of adsorption by up to 0.02 eV (1.2%), a wider cell (where the site was the same) by 0.01 eV (1.1%), and more held layers by 0.04 eV (2.9%), where the percentages are of those energies' mean size.", "method": "Plane-wave PAW DFT in our DFT code. rev-vdW-DF2 made the structures and vibrations, from starts that learned potentials proposed, and r²SCAN+rVV10, optB88-vdW and RPBE are single points on those structures. optB88-vdW is close kin to rev-vdW-DF2, so their agreement shows little. RPBE has no dispersion, so it binds large fragments too weakly, to the slab and to each other. A star marks what is adsorbed. Energies are electronic, with no zero-point energy unless they say so. PET-MAD ran with D3 dispersion. The slab is Al56Ni56, with its lowest 56 atoms held, in a cell of 1.64 nm² by 27.5 Å, with a dipole correction. Its k-mesh is 2×2 shifted for structures and 3×3 for energies, which are extrapolated from a Gaussian smearing of 0.2 eV. Each energy had a search for lower electronic states. rev-vdW-DF2's also tested for a magnet, and the other methods have spin only where it found one. In a bond or a structure the slab's atoms are marked (s) and the layer's (l), and z is from the slab's highest atom under the layer alone. Atoms count as bonded within 1.22 times the sum of their covalent radii plus 0.1 Å, and hollows of different stacking aren't told apart. Wavenumbers are with the slab held still, so by the reduced mass the stretch of a bond to one of its atoms is too low, by up to about half where that atom is much the lighter. The layer is held still too, so the stretch of a heavy atom's bond to one of its light atoms can be several times too low. The layer's copies are spectators, and whatever the equation names is added to them. Every structure has that same count, which stay whole on the slab but are arranged anew, and its energy is taken against the layer alone, as its own search arranged it, which needn't be the lowest way. What is added can squeeze the spectators into the rest of a small cell, which can cost more than on a wide face at this coverage. Only a metal atom that is added, bare or in a complex, may bond to spectators, and not if one of its ligands is their like. Any other bond to one counts as another species, and so as another step. Whether such a layer would form, or last at a process's temperature, isn't tested here.", "the_layer_alone_in_rev-vdW-DF2": {"copies_by_their_bonds": {"N to 1 Al; O to 1 Al and 1 Ni": 2, "N to 1 Al; O to 1 Al": 1, "O to 2 Al": 1}}, "known_errors": ["Against 9 binding energies of H, O and small molecules on Ru, Rh and Ir, derived from measurements, the mean absolute error was 0.33 eV (29% of the mean size) in rev-vdW-DF2, 0.49 (43%) in r²SCAN+rVV10, 0.33 (29%) in optB88-vdW and 0.29 (25%) in RPBE. In rev-vdW-DF2, all of them were too strong. RPBE's error is mostly that of NH₃ and two alkanes, which it binds too weakly or not at all. In rev-vdW-DF2, 7 differences between them of over 0.2 eV (0.61 on average) were 25% off, and 100% had the right sign. So rev-vdW-DF2 missed our pass mark (0.2 eV and 25%, with differences under 50% off and 85% right in sign). Trends between faces are barely tested. No measured case had a halogen, a precursor or a large ligand, or was on Mo or a compound.", "In all 26 whole reactions that were checked against tabulated enthalpies (of metal halides, carbonyls and RuO₄), all four methods put the way from the gaseous precursor to the film too far uphill, by a mean 1.6 to 1.9 eV a molecule (47% to 57% of the mean size). Their spread doesn't show this error, and how it's shared among the steps is unknown.", "That check is of clean faces. Among spectators only two values were checked, water's binding among O on Ru and CO's barrier to burning among O on Rh (with 0.44 of a layer, against the measured 0.5), and the mean absolute error was 0.18 eV (20% of the mean size) in rev-vdW-DF2, 0.33 (37%) in r²SCAN+rVV10, 0.18 (21%) in optB88-vdW and 0.27 (30%) in RPBE. These are too few for a pass.", "A lower arrangement may exist. A fragment that is no step's reactant has seldom had such a start.", "Of 161 random states and tops on covered faces, a search twice as long from another seed found one lower by over 0.1 eV for 29 (18%), by 1.12 eV at most, and only a higher one for 25. It found one for 1 of the 2 that had none.", "In 14 random cases with no spin in the narrower cells, VASP's r²SCAN+rVV10 gave the saddles' heights over their two ends within 0.008 eV of this program's on average (1.0% of their mean size), and 0.04 eV at worst."], "search": "The learned potential PET-MAD relaxed 56 starts, and then 32 changes to the lowest. The starts brought the free molecule down onto the layer or into a hole in it, or took its poses from the clean face, so a lower form may lie behind a barrier. Some were set aside, as it broke up (4 starts); two spectators came within bonding distance (1 start). Another learned potential relaxed the lowest again. DFT relaxed 4 of the proposed structures.", "reaction": "Al(CH3)3(g) → Al(CH3)3*", "its_energy_eV": {"covered": {"rev-vdW-DF2": -0.39, "r²SCAN+rVV10": -0.43, "optB88-vdW": -0.55, "RPBE": 0.27, "range": "0.82 eV, 200% of their mean size (0.16 eV without RPBE)", "signs": "differ, but only by RPBE's"}, "clean": {"rev-vdW-DF2": -0.91, "r²SCAN+rVV10": -1.08, "optB88-vdW": -0.93, "RPBE": 0.05}}, "rise_from_the_clean_face_eV": {"rev-vdW-DF2": 0.52, "r²SCAN+rVV10": 0.65, "optB88-vdW": 0.38, "RPBE": 0.22, "range": "0.43 eV, 97% of their mean size (0.27 eV without RPBE)", "signs": "agree"}, "in_rev-vdW-DF2": {"bonded": "it lies clear of the slab", "bonded_on_the_clean_face": "Al to 2 Al and 2 Ni; C to 1 Al", "bonds_to_the_slab_Å": "none, and the nearest contact is 4.63 Å", "own_bonds_Å": {"Al1–C2": 1.97, "Al1–C6": 1.97, "Al1–C10": 1.97}, "bader_charge_e": -0.0, "bader_charges_e": {"Al1": 2.25, "C2": -0.72, "C6": -0.72, "C10": -0.72}, "work_function_eV": {"the_layer_alone": 2.76, "with_it": 2.81}, "wavenumbers_cm-1": "23 47 49 60 71 77 79 110 158 172 178 189 505 538 558 573 626 631 690 732 732 1181 1183 1185 1396 1399 1400 1403 1404 1409 2919 2920 2923 2981 2983 2985 3001 3006 3008", "to_the_nearest_spectators_Å": ["Al1–H(l) 2.45", "H3–H(l) 2.51", "H4–H(l) 2.62"], "structure_Å": "Al1 0.00 0.00 5.79; C2 1.54 0.97 5.05; H3 1.56 2.03 5.35; H4 2.51 0.52 5.34; H5 1.52 0.97 3.94; C6 -1.71 0.94 6.09; H7 -1.67 1.51 7.03; H8 -2.57 0.25 6.17; H9 -1.94 1.66 5.29; C10 0.22 -1.85 6.41; H11 0.39 -1.85 7.51; H12 -0.66 -2.48 6.23; H13 1.09 -2.35 5.96; H(l) -1.14 -0.64 3.71; H(l) -0.15 3.21 3.96; H(l) 3.05 -1.42 3.66"}, "notes": ["Some of the clean face's values are from a cell of another width.", "Al(CH3)3* is bound differently on the clean face (Al to 2 Al and 2 Ni; C to 1 Al), so the two faces' values are of unlike states."], "run_times": ["a search for a fragment's layers with the learned potential PET-MAD (283 atoms): 6,608 s on 16 vCPUs (AMD EPYC).", "anneals by molecular dynamics, and relaxations with a learned potential, and not DFT (188 atoms): 114 s on one shared H100.", "relaxations with a learned potential, and not DFT, 2 runs (188 to 201 atoms): 2 to 4 s each on one shared H100.", "rev-vdW-DF2 relaxation of a slab in our DFT code, 8 runs (188 to 201 atoms): 220 to 1,106 s each on 16 vCPUs (AMD EPYC, Intel Xeon).", "rev-vdW-DF2 single point on a slab in our DFT code, with a search for lower electronic states, 4 runs (188 atoms): 45 to 2,565 s each on 16 vCPUs (AMD EPYC, Intel Xeon).", "a search for a fragment's poses with the learned potential PET-MAD (125 atoms): 1,481 s on 16 vCPUs (Intel Xeon).", "a search for a fragment's poses among spectators with the learned potential PET-MAD (201 atoms): 3,316 s on 16 vCPUs (AMD EPYC).", "r²SCAN+rVV10 single point on a slab in our DFT code, with a search for lower electronic states, 2 runs (188 atoms): 586 to 703 s each on 16 vCPUs (AMD EPYC, Intel Xeon).", "optB88-vdW single point on a slab in our DFT code, with a search for lower electronic states, 2 runs (188 atoms): 96 to 238 s each on 16 vCPUs (AMD EPYC, Intel Xeon).", "RPBE single point on a slab in our DFT code, with a search for lower electronic states, 2 runs (188 atoms): 74 to 100 s each on 16 vCPUs (AMD EPYC).", "rev-vdW-DF2 single point on a slab in our DFT code, with a search for lower electronic states, 2 runs (201 atoms): 944 to 1,193 s each on 32 vCPUs (Intel Xeon).", "rev-vdW-DF2 force constants of an adsorbate by finite differences in our DFT code, 3 runs (201 atoms): 829 to 1,978 s each on 16 vCPUs (AMD EPYC, Intel Xeon).", "r²SCAN+rVV10 single point on a slab in our DFT code, with a search for lower electronic states, 2 runs (201 atoms): 193 to 205 s each on 32 vCPUs (AMD EPYC).", "optB88-vdW single point on a slab in our DFT code, with a search for lower electronic states, 2 runs (201 atoms): 82 to 116 s each on 32 vCPUs (AMD EPYC, Intel Xeon).", "RPBE single point on a slab in our DFT code, with a search for lower electronic states, 2 runs (201 atoms): 34 to 86 s each on 32 vCPUs (AMD EPYC, Intel Xeon).", "rev-vdW-DF2 relaxation with a molecule's height held in our DFT code, with the learned potential PET-MAD choosing the steps (201 atoms): 1,245 s on 16 vCPUs (Intel Xeon)."]}